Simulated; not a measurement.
{"formula": "TlNiPuF6", "space_group": "P-31c", "property": "orbital make-up of the electronic states", "method": {"name": "r²SCAN+U (U = 2.4 eV on Ni and 1 eV on Pu), with Löwdin's projections of the states", "program": "dft", "known_error": "We haven't tested it with a U on an f shell, and without a U another choice of orbitals often changes a share by 10 to 60% of itself, and typically moves a centre by 0.1 eV, or by 0.3 for an early metal's d and 0.7 for a metal's p."}, "notes": ["The DFT code projects the states on free atoms' orbitals, made orthogonal by Löwdin's method, and our own script averages over energy, so counts and shares are approximate.", "A shell's centre is the mean energy of the middle 80% of its filled states, over all its element's atoms, and its marks are the means around their 10% and 90% points. Its count includes its share of the bonds, so a formally empty shell has one too.", "What a shell has below the lowest energy that is counted, as in the 2s bands of N, O and F, is left out, so its count can be short.", "Energies are from the valence-band top, and states are counted down to −12 eV, or −17 for Tl 6s. A shell may have gaps between its marks, so its centre is a mean and needn't be a level. Weight in a distant band can pull a mark far out, and the centre too.", "The U lowers the filled states of the shell that it acts on and raises the empty ones, so these figures depend on its size.", "In reality the 5f states of Pu are much changed by spin–orbit coupling and by correlation, which are left out, so their figures are only a rough guide.", "The shares of the highest filled and the lowest empty state are means over any states that are degenerate with them. Those within 0.3 eV can differ, since a flatter band nearby can outweigh that state.", "The rest of the states lies in shells that aren't named, such as most elements' outer s, or in no orbital, as between the atoms. Most metals' empty p shells aren't projected on, so their neighbours' counts and shares take in part of that weight.", "The d shell of Pu is wide enough to take in part of the neighbours' states, so its weight in the filled states can be too high.", "These states are calculated without spin–orbit coupling, which would split Tl 6p.", "The remaining notes are on the crystal's structure and ground state.", "In our tests on five chlorides and bromides, the gap in r²SCAN with a U was up to 1.5 eV too narrow. We have tested no fluoride, whose gap may be several eV too narrow.", "With spin–orbit coupling a gap in r²SCAN+U is usually too narrow, so it needn't be nearer the real one than the gap without.", "r²SCAN+U can choose the wrong magnetic order, or give one to a crystal that really has none."], "caution": "The crystal's structure or ground state is in some doubt; see the notes after the results.", "structure": {"cell": {"a": 5.86, "c": 11.301}, "sites": [["Tl", "2b", 0, 0, 0], ["Ni", "2c", "1/3", "2/3", 0.25], ["Pu", "2d", "2/3", "1/3", 0.25], ["F", "12i", 0.0356, 0.3919, 0.1511]], "relaxed_in": "r²SCAN+U (U = 2.4 eV on Ni and 1 eV on Pu)", "starting_structure": "a calculated one from the Alexandria database"}, "values": {"filled_shells": {"Tl 6s": {"electrons_per_atom": 1.9, "centre_eV": -3.94, "lower_mark_eV": -6.8, "upper_mark_eV": -2.5}, "Tl 6p": {"electrons_per_atom": 0.3, "centre_eV": -5.35, "lower_mark_eV": -6.6, "upper_mark_eV": -3.6}, "Ni 3d": {"electrons_per_atom": 8.1, "centre_eV": -4.09, "lower_mark_eV": -7.0, "upper_mark_eV": -2.8}, "Pu 6d": {"electrons_per_atom": 0.9, "centre_eV": -5.85, "lower_mark_eV": -7.0, "upper_mark_eV": -4.1}, "Pu 5f": {"electrons_per_atom": 5.2, "centre_eV": -0.48, "lower_mark_eV": -2.7, "upper_mark_eV": 0.0}, "F 2p": {"electrons_per_atom": 5.6, "centre_eV": -5.25, "lower_mark_eV": -6.6, "upper_mark_eV": -3.8}}, "shares_within_0.3_eV_of_the_valence_band_top_percent": {"Pu 5f": 95, "F 2p": 3, "the rest": 1}, "shares_within_0.3_eV_of_the_conduction_band_bottom_percent": {"Pu 5f": 92, "F 2p": 4, "Ni 3d": 1, "Pu 6d": 1, "the rest": 2}, "shares_of_the_highest_filled_state_percent": {"Pu 5f": 97, "F 2p": 2, "the rest": 1}, "shares_of_the_lowest_empty_state_percent": {"Pu 5f": 91, "F 2p": 4, "Ni 3d": 2, "Pu 6d": 1, "Tl 6p": 1, "the rest": 2}}, "ground_state": {"method": "r²SCAN+U", "program": "dft", "energy_above_hull_meV_per_atom": 141, "magnetic_order": "antiferromagnetic", "kind_of_order_is_decided_in_this_method": false}, "notes_on_the_results": {"notes": ["The remaining notes are on the crystal's structure and ground state.", "The ground state's moments on plutonium are the spins alone, without the orbital moments that spin–orbit coupling brings. The real moments on plutonium, and their order, may be quite different, or they may vanish.", "The magnetic order is undecided, since the lowest states are too close to rank with confidence.", "An order of the f orbitals shifts atoms by up to 0.03 Å, which is averaged out in the structure that is given.", "The electrons with a U may settle in several states, and this is the lowest that a search found in this cell."]}, "run_times": {"this_property": ["r²SCAN+U single point with density of states (18 atoms, 75 k-points, 605-point k-mesh for the density of states, spin-polarised): 4.9 min on 16 vCPUs (Intel Xeon)."]}}